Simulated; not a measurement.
{"formula": "La3ZnIn", "space_group": "Cmcm", "property": "plasma frequency and Fermi velocity", "method": {"name": "r²SCAN", "program": "The DFT code and BoltzTraP2 26.3.1", "known_error": "In our tests on 28 metals, its plasma frequencies missed the measured ones by 13% in the median and were mostly too high, most of all in the magnets Fe and FeSn, at 1.7 and 2.6 times the measured."}, "notes": ["BoltzTraP2 interpolated the bands from 822 irreducible k-points. The sums over the Fermi surface are at 300 K, without spin–orbit coupling. The plasma frequency is Drude's, unscreened. All electrons are taken to have one mean free path λ, which isn't calculated. Correlations that make electrons heavier are left out.", "These are the figures of the magnetic order that is given, and can change much with that order.", "The remaining notes are on the crystal's structure and ground state.", "r²SCAN can give a metal moments that are too large, or that the real one lacks, and can choose the wrong order."], "caution": "The crystal's structure or ground state is in some doubt; see the notes after the results.", "structure": {"cell": {"a": 5.567, "b": 20.016, "c": 5.562}, "sites": [["La", "4c", 0, 0.0636, 0.25], ["La", "4c", 0, 0.2494, 0.25], ["La", "4c", 0, 0.4349, 0.25], ["Zn", "4c", 0, 0.651, 0.25], ["In", "4c", 0, 0.8446, 0.25]], "relaxed_in": "r²SCAN", "starting_structure": "a calculated one from the Alexandria database"}, "values": {"plasma_frequency_eV": 2.78, "rms_fermi_velocity_1e5_m_per_s": 3.46, "resistivity_times_mean_free_path_1e-16_ohm_m2": 23.6, "lowest_plasma_frequency_eV": 1.92, "highest_plasma_frequency_eV": 3.28, "resistivity_times_mean_free_path_along_best_axis_1e-16_ohm_m2": 17.6, "resistivity_times_mean_free_path_along_worst_axis_1e-16_ohm_m2": 44.7, "spin_polarisation_of_current_percent": 11}, "ground_state": {"method": "r²SCAN", "program": "dft", "energy_above_hull_meV_per_atom": 49, "magnetic_order": "ferromagnetic", "kind_of_order_is_decided_in_this_method": false}, "notes_on_the_results": {"notes": ["The plasma frequency is 3.28 eV along c, 2.95 along a and 1.92 along b, with a root mean square of 2.78.", "The resistivity times λ is 17.6 × 10⁻¹⁶ Ω m² along c, 20.9 along a and 44.7 along b, with a harmonic mean of 23.6.", "The mean plasma frequency is 2.07 eV for the majority spin and 1.85 eV for the minority spin, which add in squares. In these sums the two spins have 0.48 and 0.29 states per eV and atom, with root-mean-square velocities of 3.26 and 3.77 × 10⁵ m/s. With one relaxation time, the current's spin polarisation is 11%, in favour of the majority spin.", "The remaining notes are on the crystal's structure and ground state.", "The magnetic order is undecided, since the lowest states are too close to rank with confidence."]}, "run_times": {"this_property": ["r²SCAN single point with band energies, 7 runs (10 atoms, 320 k-points, spin-polarised): from 38 s (bands at 56 k-points) to 97 s (bands at 822 k-points) on 16 vCPUs (AMD EPYC), summing to 7.1 min.", "BoltzTraP2, band interpolation and Boltzmann transport, 4 runs (10 atoms): from 3 s (16 bands, 56 irreducible k-points) to 7 s (18 bands, 822 irreducible k-points) on 4 vCPUs (Intel Xeon), summing to 16 s.", "Together these used 1.9 vCPU-hours."]}}